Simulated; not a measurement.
{"formula": "Sc4Ir2Cu3", "space_group": "P-3m1", "property": "plasma frequency and Fermi velocity", "method": {"name": "r²SCAN", "program": "The DFT code and BoltzTraP2 26.3.1", "known_error": "In our tests on 28 metals, its plasma frequencies missed the measured ones by 13% in the median and were mostly too high, most of all in the magnets Fe and FeSn, at 1.7 and 2.6 times the measured."}, "notes": ["BoltzTraP2 interpolated the bands from 415 irreducible k-points. The sums over the Fermi surface are at 300 K, without spin–orbit coupling. The plasma frequency is Drude's, unscreened. All electrons are taken to have one mean free path λ, which isn't calculated. Correlations that make electrons heavier are left out."], "values": {"plasma_frequency_eV": 3.2, "rms_fermi_velocity_1e5_m_per_s": 3.56, "resistivity_times_mean_free_path_1e-16_ohm_m2": 18.4, "lowest_plasma_frequency_eV": 3.1, "highest_plasma_frequency_eV": 3.38, "resistivity_times_mean_free_path_along_best_axis_1e-16_ohm_m2": 17.4, "resistivity_times_mean_free_path_along_worst_axis_1e-16_ohm_m2": 18.9}, "structure": {"cell": {"a": 4.424, "c": 8.687}, "sites": [["Sc", "2c", 0, 0, 0.3275], ["Sc", "2d", "1/3", "2/3", 0.1108], ["Ir", "2d", "1/3", "2/3", 0.7843], ["Cu", "1a", 0, 0, 0], ["Cu", "2d", "1/3", "2/3", 0.4768]], "relaxed_in": "r²SCAN", "starting_structure": "a calculated one from the Alexandria database"}, "ground_state": {"method": "r²SCAN", "program": "dft", "energy_above_hull_meV_per_atom": 94, "magnetic_order": "none"}, "notes_on_the_results": {"notes": ["The plasma frequency is 3.10 eV in the ab plane and 3.38 along c, with a root mean square of 3.20. On their own k-mesh, these sums have 0.50 states per eV and atom at the Fermi level.", "The resistivity times λ is 18.9 × 10⁻¹⁶ Ω m² in the ab plane and 17.4 along c, with a harmonic mean of 18.4."]}, "run_times": {"this_property": ["r²SCAN single point with band energies (9 atoms, 375 k-points, bands at 69 k-points): 16 s on 4 vCPUs (AMD EPYC).", "r²SCAN single point with band energies, 4 runs (9 atoms, 375 k-points): from 11 s (bands at 320 k-points) to 22 s (bands at 192 k-points) on 16 vCPUs, summing to 57 s.", "BoltzTraP2, band interpolation and Boltzmann transport, 3 runs (9 atoms, 5 bands): from 4 s (69 irreducible k-points) to 4 s (415 irreducible k-points) on 4 vCPUs (AMD EPYC), summing to 12 s.", "Together these used 17 vCPU-minutes."]}}